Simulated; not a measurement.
{"formula": "RbK2AlP2", "space_group": "Ibam", "property": "band gap", "method": {"name": "HSE06, without phonons or spin–orbit coupling, but for the values that name the coupling", "program": "dft", "known_error": "In our tests on 150 semiconductors to which it gave 1 to 4 eV, HSE06 missed the measured gap by 0.3 eV on average, and was up to about 1 eV too narrow in ionic ones."}, "values": {"band_gap_eV": 1.39, "gap_type": "direct", "valence_top_at": "Γ", "conduction_bottom_at": "Γ", "least_direct_gap_eV": 1.39, "band_gap_with_spin_orbit_eV": 1.39}, "structure": {"cell": {"a": 8.025, "b": 13.774, "c": 6.449}, "sites": [["Rb", "4a", 0, 0, 0.25], ["K", "8j", 0.193, 0.3162, 0], ["Al", "4b", 0.5, 0, 0.25], ["P", "8j", 0.1679, 0.5904, 0]], "relaxed_in": "r²SCAN+rVV10", "starting_structure": "a calculated one, made by putting other elements into a structure from the Materials Project or the Crystallography Open Database and relaxing it with the learned potential PET-OMat"}, "ground_state": {"method": "r²SCAN+rVV10", "program": "dft", "energy_above_hull_meV_per_atom": 23, "band_gap_eV": 0.97, "magnetic_order": "none"}, "notes_on_the_results": {"notes": ["Spin–orbit coupling doesn't change the gap in r²SCAN on this structure, and so is taken not to change HSE06's."]}, "run_times": {"this_property": ["HSE06 single point with band energies (12 atoms, 48 k-points, bands at 4 k-points): 12 s on 16 vCPUs (AMD EPYC).", "r²SCAN single point, 2 runs (12 atoms): 8 s (32 k-points) and 18 s (120 k-points) on 4 vCPUs (Intel Xeon).", "r²SCAN single point with band energies (12 atoms, 32 k-points, bands at 58 k-points): 5 s on 16 vCPUs (Intel Xeon).", "r²SCAN single point with band energies (12 atoms, 32 k-points, bands at 16 k-points): 13 s on 4 vCPUs (Intel Xeon).", "r²SCAN+SOC single point with band energies (12 atoms, 32 k-points, with a search for the band edges over many further k-points): 19 s on 16 vCPUs (Intel Xeon).", "Together these used 12 vCPU-minutes.", "Of these, the runs added for a study of the band edges with spin–orbit coupling (methods run: r²SCAN, r²SCAN+SOC) used 9.0 vCPU-minutes.", "A calculation may also rest on runs that weren't added for it."]}}